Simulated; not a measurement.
{"formula": "Cs2PdPt2S4", "space_group": "Fmmm", "property": "spin–orbit splittings at the band edges", "method": {"name": "r²SCAN with spin–orbit coupling", "program": "dft", "known_error": "In our tests on 11 semiconductors with no atom heavier than tellurium, r²SCAN's split-off energies were typically 5% under the measured ones (in Carrier and Wei, arXiv:cond-mat/0403409), while its gaps are usually too narrow, and its spin splittings have had only one test against measurement (Sakano et al., arXiv:1205.3005)."}, "notes": ["The bands, and so the gap, were made self-consistent with spin–orbit coupling, with no atom moved.", "The crystal has an inversion, which with time reversal keeps every level twofold, so no band's spins are split.", "Coordinates of k are in the reciprocal axes of the conventional cell.", "The remaining notes are on the crystal's structure and ground state.", "The gap in r²SCAN+rVV10 is typically 20 to 30% too narrow, by our tests."], "values": {"r²SCAN_gap_without_the_coupling_eV": 1.16, "r²SCAN_gap_with_the_coupling_eV": 1.11, "valence_top_at": "zone-boundary point k = (0, 1, 1)", "conduction_bottom_at": "zone-boundary point k = (0, 1, 1)", "valence_spin_splitting_meV": 0, "valence_spin_splitting_coefficient_α_eV_Å": 0, "conduction_spin_splitting_meV": 0, "conduction_spin_splitting_coefficient_α_eV_Å": 0}, "structure": {"cell": {"a": 6.45, "b": 10.682, "c": 13.657}, "sites": [["Cs", "8i", 0, 0, 0.3414], ["Pd", "4a", 0, 0, 0], ["Pt", "8e", 0.25, 0.25, 0], ["S", "16m", 0, 0.1716, 0.1095]], "relaxed_in": "r²SCAN+rVV10", "starting_structure": "a calculated one from the Open Quantum Materials Database"}, "ground_state": {"method": "r²SCAN+rVV10", "program": "dft", "energy_above_hull_meV_per_atom": 0, "magnetic_order": "none"}, "notes_on_the_results": {"notes": ["Without the coupling, neither edge is a threefold level that lies clear of the other bands, so no split-off energy is given."]}, "run_times": {"this_property": ["r²SCAN single point, 2 runs (9 atoms): 4 s (45 k-points) and 10 s (192 k-points) on 4 vCPUs (AMD EPYC).", "r²SCAN single point with band energies, 3 runs (9 atoms, 45 k-points): from 7 s (bands at 25 k-points) to 12 s (bands at 72 k-points) on 4 vCPUs (AMD EPYC), summing to 27 s.", "r²SCAN+SOC single point with band energies (9 atoms, 45 k-points, with a search for the band edges over many further k-points): 8 s on 16 vCPUs (AMD EPYC).", "Together these used 4.9 vCPU-minutes."]}}